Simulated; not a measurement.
{"title": "SiH₂Cl* + H* → SiH₂* + HCl(g), at neighbouring atoms of two dimers in one row (Ge–SiH₂Cl and Ge–H) on otherwise H-covered Si(001)-2×1", "sort": "elimination from an adsorbed fragment", "process": "epitaxy on Si from the vapour, or its doping, pretreatment or contamination", "equation": "SiH₂Cl* + H* → SiH₂* + HCl(g)", "surface": "H-covered Si(001)-2×1: rows of dimers, eight to a cell. Each dangling bond bears H, except at the reacting site. The site is neighbouring atoms of two dimers in one row (Ge and Ge), of which the first bears SiH₂Cl and the second H. In the equation, * marks a group on the surface.", "series": [{"series": "elimination from an adsorbed fragment, as the reaction changes (crystal: Si; face: (001)-2×1; cover of the other sites: H; site: neighbouring atoms of two dimers in one row; site's atoms: Ge and Ge)", "what_changes": "the reaction", "here": "SiH₂Cl* + H* → SiH₂* + HCl(g), at neighbouring atoms of two dimers in one row (Ge–SiH₂Cl and Ge–H)"}, {"series": "elimination from an adsorbed fragment, as the site's atoms change (reaction: SiH₂Cl* + H* → SiH₂* + HCl(g); crystal: Si; face: (001)-2×1; cover of the other sites: H; site: neighbouring atoms of two dimers in one row)", "what_changes": "the site's atoms", "here": "at neighbouring atoms of two dimers in one row (Ge–SiH₂Cl and Ge–H)"}, {"series": "elimination from an adsorbed fragment, as the site changes (reaction: SiH₂Cl* + H* → SiH₂* + HCl(g); crystal: Si; face: (001)-2×1; cover of the other sites: H; site's atoms: Ge and Ge)", "what_changes": "the site", "here": "at neighbouring atoms of two dimers in one row (Ge–SiH₂Cl and Ge–H)"}], "method": {"slab": "The slab has 7 atomic layers, and was built at the bulk's r²SCAN+rVV10 lattice constants. Its lowest two layers are held, as is the underside's ending of H. The top's reconstruction and cover were chosen, and weren't tested against others. For this record DFT relaxed all but the 64 held atoms of the slab's 163 (Ge₂Si₁₁₁H₄₉Cl), in a periodic cell of 15.37 by 15.37 Å at 90° (2.36 nm²) that is 25 Å high.", "dft": "Plane-wave PAW DFT in our DFT code, with a cutoff of 510 eV (around which the plane waves fade out), the single k-point (0.25, 0.25), Gaussian smearing of 0.02 eV and a dipole correction. Each gas is one molecule in a box, at the same cutoff. Structures were converged on r²SCAN+rVV10's own forces, to 0.03 eV/Å unless a doubt says otherwise, by our optimiser, in which a learned potential only chooses the next point. Each energy is then a single point with a search for lower electronic states, magnetic ones included. The values in HSE06-D3(BJ), rev-vdW-DF2, RPBE and ωB97M-V are such single points on r²SCAN+rVV10's structures, and not those methods' own minima or saddles. RPBE has no dispersion term, so can put a state that dispersion binds, as it does a large adsorbed molecule, far too high.", "search": "Paths were searched with the potential PET-MAD (PET-MAD-S 1.6, learned from r²SCAN without spin), with D3(BJ) added. From 2 choices of reacting atoms it relaxed 102 poses with the bonds half made, tried to climb from 9 of them to saddles, and drove the bonds from 10 other starts, and found 19 paths, repeats included. The choices were of these sorts: the group's Cl leaves with the other site's H; the group's Cl leaves with the other site's H, and its Si atom bonds to that site. 5 of the lowest paths were then tried in DFT. The record gives one that runs downhill from the gas if there is one, and otherwise the lowest, preferring those without side reactions. Each saddle has a negative curvature in DFT, and was followed down on both sides. A lower path, or another reaction altogether, may exist.", "clusters": "A value “on a cluster” is the slab's in ωB97M-V, plus the named method's less ωB97M-V's on H13ClGe2Si4, which is cut from each structure around the reacting atoms, with H on its 9 cut bonds. A gas is its own cluster. Those runs are our DFT code's, all-electron and scalar-relativistic, with the functionals in x2c-TZVPPall with added diffuse functions, and with no counterpoise correction. CCSD(T) is on restricted Hartree–Fock orbitals, with a frozen core and frozen natural orbitals, in x2c-TZVPPall, and MP2 adds the step to x2c-QZVPPall with diffuse functions, without extrapolating. Whatever the cluster leaves out, such as most of a molecule's binding by dispersion, stays the hybrid's. As a test of the cut, the change from r²SCAN+rVV10 to ωB97M-V in the barrier differs by 0.07 eV between cluster and slab, or 2% of that value.", "zero_point_terms": "They are harmonic, from the vibrations of 11 atoms at and around the reacting bonds, with all the others held. Each is for r²SCAN+rVV10's own states, and needn't suit a method whose value is between others."}, "known_errors": ["This sort of step hasn't been checked against measurements. Where 17 of our saddles' energies from the gas were set against experiments, mostly for small molecules on silicon and metals, r²SCAN+rVV10 was off by 0.38 eV on average (70% of their mean size), and too low in 16. On the same structures the error was 0.30 eV (55%) in rev-vdW-DF2, 0.28 eV (51%) in RPBE.", "In 94 random steps of this kind, a second search with two to four times the tries found a path more than 0.1 eV lower, or one with no barrier, in 6, where barriers averaged 1.0 eV. Six slower ones hadn't ended, and neither search can find a mechanism that wasn't among its routes.", "On our structures, mostly of non-metals, VASP's single points repeated 133 of r²SCAN+rVV10's barriers to 0.008 eV on average (1% of their mean size), and 159 reaction energies to 0.012 eV (1%). A finer k-mesh moved such values by under 0.01 eV on average (under 1%), and by 0.17 eV at most.", "Energies are electronic ones, extrapolated to no smearing, with no zero-point, thermal or entropy terms and no spin–orbit coupling. They hold for this slab and coverage, and the slab's size wasn't varied for this case."], "reacting_bonds": {"site_and_mechanism": "the group's Cl leaves with the other site's H, and its Si atom bonds to that site", "bonds_to_form": ["Cl161–H159", "Si160–Ge15"], "bonds_to_break": ["Si160–Cl161", "Ge15–H159"]}, "outcome": "One saddle was found on the path.", "values": [{"quantity": "barrier", "definition": "The energy of the saddle less that of the path's start.", "eV": {"r²SCAN+rVV10": 2.68, "CCSD(T) on a cluster": 3.07, "HSE06-D3(BJ)": 2.72, "rev-vdW-DF2": 2.43, "RPBE": 2.5, "ωB97M-V": 3.07}, "agreement": "The slab's 4 methods with dispersion span 0.64 eV, or 24% of r²SCAN+rVV10's value.", "zero_point_term_to_add_eV": {"r²SCAN+rVV10": -0.11}}, {"quantity": "reverse barrier", "definition": "The energy of the saddle less that of the path's end.", "eV": {"r²SCAN+rVV10": 0.99, "CCSD(T) on a cluster": 1.33, "HSE06-D3(BJ)": 1.09, "rev-vdW-DF2": 0.91, "RPBE": 0.91, "ωB97M-V": 1.26}, "agreement": "The slab's 4 methods with dispersion span 0.35 eV, or 35% of r²SCAN+rVV10's value.", "zero_point_term_to_add_eV": {"r²SCAN+rVV10": -0.05}}, {"quantity": "reaction energy", "definition": "The energy of the products apart less that of the surface before the step. It's negative where the step releases energy. The surface after was relaxed from this path's end, and may not be in its lowest form.", "eV": {"r²SCAN+rVV10": 1.87, "CCSD(T) on a cluster": 1.91, "HSE06-D3(BJ)": 1.85, "rev-vdW-DF2": 1.69, "RPBE": 1.49, "ωB97M-V": 1.97}, "agreement": "The slab's 4 methods with dispersion agree on the sign, and span 0.28 eV, or 15% of r²SCAN+rVV10's value. RPBE, without dispersion, has the same sign as r²SCAN+rVV10.", "zero_point_term_to_add_eV": {"r²SCAN+rVV10": -0.07}}, {"quantity": "reaction energy before anything leaves", "definition": "The energy of the path's end less that of the surface before the step.", "eV": {"r²SCAN+rVV10": 1.66, "CCSD(T) on a cluster": 1.71, "HSE06-D3(BJ)": 1.6, "rev-vdW-DF2": 1.49, "RPBE": 1.6, "ωB97M-V": 1.77}, "agreement": "The slab's 4 methods with dispersion agree on the sign, and span 0.28 eV, or 17% of r²SCAN+rVV10's value. RPBE, without dispersion, has the same sign as r²SCAN+rVV10.", "zero_point_term_to_add_eV": {"r²SCAN+rVV10": -0.05}}, {"quantity": "desorption energy of what leaves", "definition": "The energy of the products apart less that of the path's end. It includes the surface's relaxation afterwards, and no barrier to it was searched for.", "eV": {"r²SCAN+rVV10": 0.21, "CCSD(T) on a cluster": 0.2, "HSE06-D3(BJ)": 0.25, "rev-vdW-DF2": 0.2, "RPBE": -0.11, "ωB97M-V": 0.2}, "agreement": "The slab's 4 methods with dispersion agree on the sign, and span 0.05 eV, or 24% of r²SCAN+rVV10's value. RPBE, without dispersion, has the opposite sign to r²SCAN+rVV10.", "zero_point_term_to_add_eV": {"r²SCAN+rVV10": -0.02}}], "rate_constants": {"about": "log₁₀ of rates in s⁻¹ over one saddle at one site, by harmonic transition-state theory. Each takes its method's energies, and r²SCAN+rVV10's quantum vibrations of the atoms that the zero-point terms cover, with those under 50 cm⁻¹ raised to that. The spread is that of the methods with dispersion. It isn't the whole error, since tunnelling, other paths, anharmonic motion and the other atoms' entropy are left out. None is given where a barrier is too low for the theory, or from a molecule that the method binds by under 3kT. They haven't been checked against measurements, and aren't rates of growth or etching.", "tables": [{"of": "From the path's start over the saddle.", "rates": [{"celsius": 400, "log10_per_second": {"r²SCAN+rVV10": -6.4, "CCSD(T) on a cluster": -9.3, "HSE06-D3(BJ)": -6.7, "rev-vdW-DF2": -4.5, "RPBE": -5.1, "ωB97M-V": -9.3}, "spread_in_decades": 4.8}, {"celsius": 600, "log10_per_second": {"r²SCAN+rVV10": -1.9, "CCSD(T) on a cluster": -4.1, "HSE06-D3(BJ)": -2.1, "rev-vdW-DF2": -0.4, "RPBE": -0.9, "ωB97M-V": -4.1}, "spread_in_decades": 3.7}, {"celsius": 800, "log10_per_second": {"r²SCAN+rVV10": 1.0, "CCSD(T) on a cluster": -0.9, "HSE06-D3(BJ)": 0.8, "rev-vdW-DF2": 2.1, "RPBE": 1.8, "ωB97M-V": -0.9}, "spread_in_decades": 3.0}, {"celsius": 1000, "log10_per_second": {"r²SCAN+rVV10": 2.9, "CCSD(T) on a cluster": 1.4, "HSE06-D3(BJ)": 2.7, "rev-vdW-DF2": 3.9, "RPBE": 3.6, "ωB97M-V": 1.4}, "spread_in_decades": 2.5}]}, {"of": "Backwards from the path's end over the saddle. The molecule can desorb instead, so this doesn't rank gases by how readily they react.", "rates": [{"celsius": 400, "log10_per_second": {"r²SCAN+rVV10": 4.9, "CCSD(T) on a cluster": 2.3, "HSE06-D3(BJ)": 4.2, "rev-vdW-DF2": 5.4, "RPBE": null, "ωB97M-V": 2.9}, "spread_in_decades": 3.1}, {"celsius": 600, "log10_per_second": {"r²SCAN+rVV10": null, "CCSD(T) on a cluster": null, "HSE06-D3(BJ)": 5.9, "rev-vdW-DF2": null, "RPBE": null, "ωB97M-V": null}}]}]}, "states": {"about": "All of these are r²SCAN+rVV10's, unless a key names another method. An atom's number is its place in the cell, and a bonded neighbour is any atom within about 1.3 times the sum of the covalent radii, which at a saddle can be a mere contact. Energies count from the surface before the step, with any arriving gas far away. An imaginary wavenumber is from DFT's curvature along a direction that the optimiser's model gave, so its size is a lower limit. Stiff vibrations are the harmonic ones above 1300 cm⁻¹, of the atoms around the reacting bonds alone. Bader's charges are left out where their basins were doubtful, and on a slab with covalent bonds between like atoms, where their signs can mislead. Löwdin's are on another scale, and are too positive by the electrons that their orbitals miss, as their mean shows. A slab's gap and edges are those of the whole thin slab at its k-points, surface states and underside included, so they aren't the material's own. Those points omit Γ, so they can overstate even the slab's gap, and serve only to compare states. Where a molecule has no bound empty level, its LUMO is a state of its box. The dipole is the whole cell's, and is positive where its positive end is on top.", "in_order": [{"state": "the surface before the step", "is": "a minimum", "energy_eV": 0.0, "lengths_Å": {"Cl161–H159": 4.53, "Si160–Ge15": 4.53, "Si160–Cl161": 2.06, "Ge15–H159": 1.54}, "stiff_vibrations_per_cm": [2064, 2162, 2203, 2216], "bonded_neighbours_Å": {"Ge15": "H159 1.54, Si27 2.39, Si31 2.39, Si16 2.45", "H159": "Ge15 1.54", "Si160": "H163 1.48, H162 1.48, Cl161 2.06, Ge11 2.38", "Cl161": "Si160 2.06"}, "loewdin_charges_e": {"Ge15": 0.02, "H159": -0.01, "Si160": 0.66, "Cl161": -0.25, "mean of all atoms": 0.04}, "gap_eV": {"r²SCAN+rVV10": 1.99, "HSE06-D3(BJ)": 2.44}, "band_edges_from_the_vacuum_eV": {"r²SCAN+rVV10": {"highest_filled": -5.49, "lowest_empty": -3.5}, "HSE06-D3(BJ)": {"highest_filled": -5.75, "lowest_empty": -3.3}}, "dipole_e_Å": 0.05}, {"state": "the path's start", "is": "a minimum", "energy_eV": -0.03, "lengths_Å": {"Cl161–H159": 3.26, "Si160–Ge15": 4.43, "Si160–Cl161": 2.07, "Ge15–H159": 1.53}, "stiff_vibrations_per_cm": [2077, 2164, 2202, 2219], "bonded_neighbours_Å": {"Ge15": "H159 1.53, Si31 2.39, Si27 2.39, Si16 2.45", "H159": "Ge15 1.53", "Si160": "H163 1.48, H162 1.48, Cl161 2.07, Ge11 2.37", "Cl161": "Si160 2.07"}, "loewdin_charges_e": {"Ge15": 0.02, "H159": -0.01, "Si160": 0.66, "Cl161": -0.25, "mean of all atoms": 0.04}, "gap_eV": {"r²SCAN+rVV10": 1.99, "HSE06-D3(BJ)": 2.44}, "dipole_e_Å": 0.09}, {"state": "the saddle", "is": "a saddle", "energy_eV": 2.65, "lengths_Å": {"Cl161–H159": 1.8, "Si160–Ge15": 2.84, "Si160–Cl161": 2.67, "Ge15–H159": 1.83}, "angles_deg": {"Si160–Cl161–H159": 40, "Ge15–H159–Cl161": 152, "Cl161–Si160–Ge15": 79, "H159–Ge15–Si160": 36}, "imaginary_wavenumber_per_cm": 599, "stiff_vibrations_per_cm": [2169, 2208, 2253], "bonded_neighbours_Å": {"Ge15": "H159 1.83, Si27 2.37, Si31 2.43, Si16 2.45, Si160 2.84", "H159": "Si160 1.74, Ge15 1.83", "Si160": "H163 1.48, H162 1.48, H159 1.74, Ge11 2.49, Ge15 2.84, Cl161 2.67", "Cl161": "Si160 2.67"}, "loewdin_charges_e": {"Ge15": 0.04, "H159": 0.07, "Si160": 0.62, "Cl161": -0.47, "mean of all atoms": 0.04}, "gap_eV": {"r²SCAN+rVV10": 1.79, "HSE06-D3(BJ)": 2.25}, "dipole_e_Å": -0.24}, {"state": "the path's end", "is": "a minimum", "energy_eV": 1.66, "lengths_Å": {"Cl161–H159": 1.29, "Si160–Ge15": 2.45, "Si160–Cl161": 4.02, "Ge15–H159": 2.63}, "stiff_vibrations_per_cm": [2156, 2158, 2179, 2712], "bonded_neighbours_Å": {"Ge15": "Si27 2.40, Si16 2.45, Si160 2.45, Si31 2.46", "H159": "Cl161 1.29", "Si160": "H163 1.49, H162 1.49, Ge11 2.44, Ge15 2.45", "Cl161": "H159 1.29"}, "loewdin_charges_e": {"Ge15": -0.16, "H159": 0.24, "Si160": 0.39, "Cl161": -0.19, "mean of all atoms": 0.04}, "gap_eV": {"r²SCAN+rVV10": 1.93, "HSE06-D3(BJ)": 2.38}, "dipole_e_Å": 0.11}, {"state": "the surface after the step", "is": "a minimum", "lengths_Å": {"Si160–Ge15": 2.45}, "stiff_vibrations_per_cm": [2153, 2155, 2176], "bonded_neighbours_Å": {"Ge15": "Si27 2.40, Si160 2.45, Si31 2.45, Si16 2.45", "Si160": "H163 1.49, H162 1.49, Ge11 2.45, Ge15 2.45"}, "loewdin_charges_e": {"Ge15": -0.12, "Si160": 0.39, "mean of all atoms": 0.04}, "gap_eV": {"r²SCAN+rVV10": 1.94, "HSE06-D3(BJ)": 2.39}, "band_edges_from_the_vacuum_eV": {"r²SCAN+rVV10": {"highest_filled": -5.32, "lowest_empty": -3.38}, "HSE06-D3(BJ)": {"highest_filled": -5.56, "lowest_empty": -3.17}}, "dipole_e_Å": 0.24}, {"state": "the leaving gas", "is": "a molecule of HCl", "lengths_Å": {"Cl161–H159": 1.28}, "stiff_vibrations_per_cm": [2972], "bonded_neighbours_Å": {"H159": "Cl161 1.28", "Cl161": "H159 1.28"}, "loewdin_charges_e": {"H159": 0.28, "Cl161": -0.19, "mean of all atoms": 0.05}, "homo_lumo_gap_eV": {"r²SCAN+rVV10": 7.77, "HSE06-D3(BJ)": 8.29}}]}, "structures": {"about": "Positions in Å of the reacting groups and the atoms that hold them, with the vacuum along +z. The slab is periodic in its plane, so two bonded atoms may be printed a cell apart. The minima and saddles are r²SCAN+rVV10's.", "the path's start": "Ge11 8.40 7.67 15.02; Ge15 8.39 11.55 15.03; Si16 10.84 11.53 15.01; Si27 7.79 9.61 13.75; Si31 7.79 13.48 13.76; H159 7.82 11.56 16.45; Si160 7.57 7.79 17.24; Cl161 8.79 9.07 18.32; H162 6.20 8.36 17.26; H163 7.57 6.48 17.92", "the saddle": "Ge11 8.39 7.85 15.08; Ge15 8.43 11.37 14.88; Si16 10.87 11.48 14.98; Si27 7.84 9.54 13.49; Si31 7.75 13.46 13.84; H159 7.68 11.16 16.53; Si160 7.42 9.45 16.72; Cl161 6.64 11.73 17.88; H162 5.97 9.32 16.43; H163 7.89 9.17 18.09", "the path's end": "Ge11 8.39 7.86 15.03; Ge15 8.40 11.35 15.02; Si16 10.85 11.48 14.97; Si27 7.86 9.60 13.47; Si31 7.76 13.42 13.87; H159 6.81 12.57 16.73; Si160 7.58 9.60 16.54; Cl161 5.99 13.16 17.54; H162 6.09 9.62 16.43; H163 7.94 9.63 17.98"}, "run_times": ["relaxations with the learned potential PET-MAD and D3(BJ) (163 atoms): 30 s on 8 vCPUs (AMD EPYC).", "search for the step's paths with the learned potential PET-MAD and D3(BJ) (163 atoms): 1,899 s on 16 vCPUs (AMD EPYC).", "r²SCAN+rVV10 relaxation in our DFT code, with the learned potential PET-MAD choosing the steps, 2 runs (161 to 163 atoms): 52 to 92 s each on 16 vCPUs (AMD EPYC).", "r²SCAN+rVV10 single point in our DFT code, with a search for lower electronic states, 6 runs (161 to 163 atoms): 115 to 272 s each on 16 vCPUs (AMD EPYC, Intel Xeon).", "r²SCAN+rVV10 search for saddles and their ends in our DFT code, with the learned potential PET-MAD choosing the steps (163 atoms): 7,555 s on 16 vCPUs (Intel Xeon).", "r²SCAN+rVV10 relaxation of a molecule in our DFT code, with the learned potential PET-MAD choosing the steps (2 atoms): 16 s on 8 vCPUs (AMD EPYC).", "r²SCAN+rVV10 single point of a molecule in our DFT code, with a search for lower electronic states (2 atoms): 18 s on 8 vCPUs (AMD EPYC).", "rev-vdW-DF2 single point of a molecule in our DFT code, with a search for lower electronic states (2 atoms): 16 s on 8 vCPUs (Intel Xeon).", "RPBE single point of a molecule in our DFT code, with a search for lower electronic states (2 atoms): 8 s on 8 vCPUs (AMD EPYC).", "HSE06-D3(BJ) single point of a molecule in our DFT code, with a search for lower electronic states (2 atoms): 16 s on 8 vCPUs (Intel Xeon).", "ωB97M-V single point of a molecule in our DFT code, with a search for lower electronic states (2 atoms): 36 s on 8 vCPUs (AMD EPYC).", "rev-vdW-DF2 single point in our DFT code, with a search for lower electronic states (163 atoms): 97 s on 16 vCPUs (Intel Xeon).", "RPBE single point in our DFT code, with a search for lower electronic states (163 atoms): 60 s on 16 vCPUs (AMD EPYC).", "HSE06-D3(BJ) single point in our DFT code, with a search for lower electronic states (163 atoms): 22 s on one H200.", "ωB97M-V single point in our DFT code, with a search for lower electronic states (163 atoms): 68 s on one H200.", "rev-vdW-DF2 single points on 4 structures in our DFT code, with a search for lower electronic states (163 atoms): 369 s on 16 vCPUs (AMD EPYC).", "RPBE single points on 4 structures in our DFT code, with a search for lower electronic states (163 atoms): 316 s on 16 vCPUs (AMD EPYC).", "HSE06-D3(BJ) single points on 4 structures in our DFT code, with a search for lower electronic states (163 atoms): 87 s on one H200.", "ωB97M-V single points on 4 structures in our DFT code, with a search for lower electronic states (163 atoms): 269 s on one H200.", "r²SCAN+rVV10 force constants by finite differences in our DFT code, 5 runs (161 to 163 atoms): 721 to 1,328 s each on 16 vCPUs (AMD EPYC).", "r²SCAN+rVV10 force constants by finite differences in our DFT code (2 atoms): 36 s on 8 vCPUs (AMD EPYC).", "single points of a molecule or a capped cluster in HSE06-D3(BJ), ωB97M-V, r²SCAN+rVV10, in a triple-zeta basis, in our DFT code, 6 runs (2 to 20 atoms): 4 to 26 s each on 8 vCPUs (AMD EPYC).", "CCSD(T) of a molecule or a capped cluster in a triple-zeta basis, with MP2 in a quadruple-zeta one, in our DFT code, 5 runs (18 to 20 atoms): 99 to 186 s each on 16 vCPUs (AMD EPYC).", "CCSD(T) of a molecule or a capped cluster in a triple-zeta basis, with MP2 in a quadruple-zeta one, in our DFT code (2 atoms): 4 s on 8 vCPUs (AMD EPYC)."]}